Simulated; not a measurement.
{"formula": "Rh3Zn5", "space_group": "Cmmm", "property": "plasma frequency and Fermi velocity", "method": {"name": "r²SCAN", "program": "The DFT code and BoltzTraP2 26.3.1", "known_error": "In our tests on 28 metals, its plasma frequencies missed the measured ones by 13% in the median and were mostly too high, most of all in the magnets Fe and FeSn, at 1.7 and 2.6 times the measured."}, "notes": ["BoltzTraP2 interpolated the bands from 324 irreducible k-points. The sums over the Fermi surface are at 300 K, without spin–orbit coupling. The plasma frequency is Drude's, unscreened. All electrons are taken to have one mean free path λ, which isn't calculated. Correlations that make electrons heavier are left out."], "values": {"plasma_frequency_eV": 4.08, "rms_fermi_velocity_1e5_m_per_s": 5.86, "resistivity_times_mean_free_path_1e-16_ohm_m2": 20.1, "lowest_plasma_frequency_eV": 3.54, "highest_plasma_frequency_eV": 4.81, "resistivity_times_mean_free_path_along_best_axis_1e-16_ohm_m2": 16.2, "resistivity_times_mean_free_path_along_worst_axis_1e-16_ohm_m2": 26.1}, "structure": {"cell": {"a": 6.336, "b": 8.146, "c": 4.15}, "sites": [["Rh", "2a", 0, 0, 0], ["Rh", "4j", 0, 0.2715, 0.5], ["Zn", "2b", 0.5, 0, 0], ["Zn", "4e", 0.25, 0.25, 0], ["Zn", "4h", 0.2249, 0, 0.5]], "relaxed_in": "r²SCAN", "starting_structure": "a calculated one from the Alexandria database"}, "ground_state": {"method": "r²SCAN", "program": "dft", "energy_above_hull_meV_per_atom": 3, "magnetic_order": "none"}, "notes_on_the_results": {"notes": ["The plasma frequency is 4.81 eV along c, 3.79 along a and 3.54 along b, with a root mean square of 4.08. On their own k-mesh, these sums have 0.25 states per eV and atom at the Fermi level.", "The resistivity times λ is 16.2 × 10⁻¹⁶ Ω m² along c, 20.5 along a and 26.1 along b, with a harmonic mean of 20.1."]}, "run_times": {"this_property": ["r²SCAN single point with band energies (8 atoms, 448 k-points, bands at 129 k-points): 20 s on 4 vCPUs (AMD EPYC).", "r²SCAN single point with band energies, 2 runs (8 atoms, 448 k-points): 9 s (bands at 324 k-points) and 10 s (bands at 320 k-points) on 16 vCPUs (AMD EPYC).", "BoltzTraP2, band interpolation and Boltzmann transport, 2 runs (8 atoms, 5 bands): 7 s (129 irreducible k-points) and 9 s (324 irreducible k-points) on 4 vCPUs (Intel Xeon).", "Together these used 7.5 vCPU-minutes."]}}